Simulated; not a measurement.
{"formula": "CuSb2Xe2F16", "space_group": "P2_1/c", "property": "orbital make-up of the electronic states", "method": {"name": "r²SCAN+U+rVV10 (U = 3 eV on Cu), with Löwdin's projections of the states", "program": "our DFT code", "known_error": "In our tests on eleven compounds of Cr to Ni, VASP's U, which acts on other orbitals than our DFT code's, gave the d states 1 to 9 points more of the valence edge, in one made the lowest empty state another band's, and moved the d states' centre up by up to 0.4 eV and the anion's p down by up to 0.6 in the five where those were compared, while another choice of orbitals often changes a share by 10 to 60% of itself."}, "notes": ["Our DFT code projects the states on free atoms' orbitals, made orthogonal by Löwdin's method, and our own script averages over energy, so counts and shares are approximate.", "A shell's centre is the mean energy of the middle 80% of its filled states, over all its element's atoms, and its marks are the means around their 10% and 90% points. Its count includes its share of the bonds, so a formally empty shell has one too.", "What a shell has below the lowest energy that is counted, as in the 2s bands of N, O and F, is left out, so its count can be short.", "Energies are from the valence-band top, and states are counted down to −12 eV, or −17 for Sb 5s. A shell may have gaps between its marks, so its centre is a mean and needn't be a level. Weight in a distant band can pull a mark far out, and the centre too.", "The U lowers the filled states of the shell that it acts on and raises the empty ones, so these figures depend on its size.", "The shares of the highest filled and the lowest empty state are means over any states that are degenerate with them. Those within 0.3 eV can differ, since a flatter band nearby can outweigh that state.", "The rest of the states lies in shells that aren't named, such as most elements' outer s, or in no orbital, as between the atoms. Most metals' empty p shells aren't projected on, so their neighbours' counts and shares take in part of that weight.", "These states are calculated without spin–orbit coupling, which would split Sb 5p and Xe 5p.", "The remaining notes are on the crystal's structure and ground state.", "In our tests on five chlorides and bromides, the gap in r²SCAN with a U was up to 1.5 eV too narrow. We have tested no fluoride, whose gap may be several eV too narrow.", "With spin–orbit coupling a gap in r²SCAN+U+rVV10 is usually too narrow, so it needn't be nearer the real one than the gap without.", "r²SCAN+U+rVV10 can choose the wrong magnetic order, or give one to a crystal that really has none."], "caution": "The crystal's structure or ground state is in some doubt; see the notes after the results.", "structure": {"cell": {"a": 5.454, "b": 14.04, "c": 9.121, "beta": 92.96}, "sites": [["Cu", "2a", 0, 0, 0], ["Sb", "4e", 0.4854, 0.0772, 0.7491], ["Xe", "4e", 0.0023, 0.1669, 0.3439], ["F", "4e", 0.0547, 0.2435, 0.5197], ["F", "4e", 0.0637, 0.5882, 0.3532], ["F", "4e", 0.1768, 0.065, 0.6496], ["F", "4e", 0.2028, 0.5871, 0.638], ["F", "4e", 0.3275, 0.0708, 0.9333], ["F", "4e", 0.3522, 0.587, 0.9266], ["F", "4e", 0.4659, 0.2104, 0.7625], ["F", "4e", 0.4673, 0.0554, 0.2455]], "relaxed_in": "r²SCAN+U+rVV10 (U = 3 eV on Cu)", "starting_structure": "a measured one from the Crystallography Open Database"}, "values": {"filled_shells": {"Cu 3d": {"electrons_per_atom": 9.0, "centre_eV": -2.84, "lower_mark_eV": -5.0, "upper_mark_eV": -0.8}, "Sb 5s": {"electrons_per_atom": 0.6, "centre_eV": -7.83, "lower_mark_eV": -7.9, "upper_mark_eV": -7.2}, "Sb 5p": {"electrons_per_atom": 0.8, "centre_eV": -4.54, "lower_mark_eV": -5.2, "upper_mark_eV": -2.7}, "Xe 5p": {"electrons_per_atom": 4.6, "centre_eV": -1.78, "lower_mark_eV": -5.3, "upper_mark_eV": -0.1}, "F 2p": {"electrons_per_atom": 5.6, "centre_eV": -2.58, "lower_mark_eV": -5.1, "upper_mark_eV": -1.2}}, "shares_within_0.3_eV_of_the_valence_band_top_percent": {"Xe 5p": 55, "F 2p": 41, "Cu 3d": 4, "the rest": 1}, "shares_within_0.3_eV_of_the_conduction_band_bottom_percent": {"Cu 3d": 67, "F 2p": 15, "Xe 5p": 13, "the rest": 5}, "shares_of_the_highest_filled_state_percent": {"Xe 5p": 54, "F 2p": 43, "Cu 3d": 2, "the rest": 1}, "shares_of_the_lowest_empty_state_percent": {"Cu 3d": 67, "F 2p": 14, "Xe 5p": 12, "Sb 5s": 1, "the rest": 6}, "other_spins_edge_below_the_valence_band_top_eV": 0.02, "other_spins_edge_above_the_conduction_band_bottom_eV": 0.99, "top_and_bottom_have_opposite_spins": false}, "ground_state": {"method": "r²SCAN+U+rVV10", "program": "our DFT code", "energy_above_hull_meV_per_atom": 1, "magnetic_order": "ferromagnetic", "kind_of_order_is_decided_in_this_method": false}, "notes_on_the_results": {"notes": ["The remaining notes are on the crystal's structure and ground state.", "Its volume ends 7% smaller than in the measured structure from which it began. The calculation leaves out thermal and zero-point expansion.", "The magnetic order is undecided, since the lowest states are too close to rank with confidence.", "The electrons with a U may settle in several states, and this is the lowest that a search found in this cell.", "The ground state's band edges weren't searched for again with spin–orbit coupling, so its gap with that may be too wide."]}, "run_times": {"this_property": ["Our DFT code, r²SCAN+U+rVV10 single point with density of states (42 atoms, 45 k-points, 240-point k-mesh for the density of states, spin-polarised): 5.8 min on 16 vCPUs (AMD EPYC)."]}}